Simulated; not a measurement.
{"material": "amorphous SiO₂/largely crystalline HfO₂ with an oxide layer of 75% Sr and 25% Ga", "family": "dipole layers between amorphous silica and largely crystalline hafnia", "design": {"dopant": "Sr", "codopant": "Ga", "share": 25}, "added_cations_1e14_per_cm2": {"Ga": 1.81, "Sr": 5.44}, "method": "Learned potentials made this structure. NEP89 quenched the two films, and PET-MAD relaxed them, and then, with every mass set to 25 u, melted the middle of the stack at 5000 K, held it at 3200 K for 4.5 ps, cooled it to 1400 K in 9 ps and then to 100 K, and relaxed it. r²SCAN at 500 eV (PAW, Γ point, dipole correction) then relaxed it for up to 12 steps, towards 0.12 eV/Å. Atoms tagged 0 stayed where the potentials put them, and those tagged 2 moved as one body. The undoped stacks' and crystalline oxides' values were calculated beforehand in the DFT code, with the same PAW files. A threshold shift is the vacuum step of a blank, which is the same stack with a layer of HfO₂, less this stack's.", "check_against_measurements": "This method missed its check: for six elements, differences between mean shifts were 0.32 V off, where 0.25 was allowed and predicting no change gives 0.44. That supports a large change's direction, and not its size. The other quantities are unchecked. No measured shift was compared for Ga. Measured with Sr alone, in other stacks: the most negative of five caps of unknown dose (Kirsch et al., Applied Physics Letters, 2008), whose shifts were 0.25 to 0.6 V in size (Sivasubramani et al., VLSI Symposium 2007).", "limits": "There is no silicon channel, gate metal or fixed charge, and the layer was put at the interface by hand. The potentials have no explicit long-range electrostatics. PET-MAD's energies favour large dipoles more than r²SCAN's do, so it probably exaggerates differences between layers. The slab's free faces can set its gap. The melt's height is fixed by an assumed volume for each oxide, which the added thickness mostly repeats.", "note": "This is one small glass. Its step scatters from glass to glass by 0.6 to 1.2 V, depending on the layer, so only the mean of many is a prediction. A state's shares are as the DFT code divides it among the atoms, and another division would give other shares.", "zero_of_the_shifts": "The blank only adds HfO₂ to HfO₂, which should shift nothing, yet its vacuum step lies 0.26 ± 0.05 V from that of the stack with no layer, for an unknown cause. So the zero of these shifts is unsure by about that much, and those from the blank were mostly more negative than the measured ones.", "threshold_shift_of_all_cells_V": {"mean": -0.777, "standard_error": 0.074, "cells": 128, "mean_from_the_stack_with_no_layer": -0.512}, "r2SCAN": {"vacuum_step_hafnia_less_silica_eV": -0.981, "slab_gap_eV": 3.75, "highest_filled_state_shares": {"O": 0.95, "Si": 0.0, "Hf": 0.05, "Ga": 0.0, "Sr": 0.0}, "lowest_empty_state_shares": {"O": 0.5, "Si": 0.01, "Hf": 0.12, "Ga": 0.33, "Sr": 0.03}, "threshold_shift_V": -0.963, "largest_force_left_eV_per_angstrom": 0.53, "dopants": {"Ga": {"effective_coordination_number": 3.94, "oxygen_bond_angstrom": 1.855, "share_of_its_oxygens_on_Si": 0.38, "share_of_its_oxygens_on_Hf": 0.5}, "Sr": {"effective_coordination_number": 5.05, "oxygen_bond_angstrom": 2.519, "share_of_its_oxygens_on_Si": 0.56, "share_of_its_oxygens_on_Hf": 0.56}}, "Si_O_Si_bridges": 42, "oxygens_on_one_Si": 12, "O_O_bonds": 0}, "structure_from_the_learned_potentials": {"cell_angstrom": [10.5, 10.5, 29.0], "elements": "O O O O O Si Si O Si Si Si Si O O O O O O Si O O O Si O Si Si O Si Si O O O O O O Si O O O O Si O O O O Si Si Si O O O Si Si Si O O O O O O O Si O O O Si O O Si Si O O Hf Hf O Hf Hf O Hf O O O O O Hf O O O O Hf O O Hf Hf Hf Hf Hf O Hf O O Hf Hf O O O O O O O O Hf O O Hf O Hf O O O O O Hf O O Hf O O O O O Hf O O O O Hf O Hf O O O Hf O Ga Sr Ga Sr O O O Sr Sr O Sr O O Sr O O O", "tags": "11100010101011010011110001001100010111001110101101010011110111000111000021212112221112111112212111112221211122222222222121111112212221112112122211111111111111111", "positions_angstrom": [[7.176, 0.67, 9.686], [1.105, 7.99, 9.6], [10.348, 8.531, 12.618], [3.056, 2.138, 5.382], [9.836, 2.84, 7.675], [6.588, 8.017, 8.632], [9.406, 7.243, 12.265], [6.633, 6.939, 7.428], [2.699, 8.243, 9.436], [5.746, 5.693, 6.94], [5.192, 6.061, 14.238], [9.728, 3.36, 6.12], [9.209, 9.848, 10.615], [5.632, 1.323, 11.844], [7.892, 8.933, 8.477], [3.852, 2.486, 13.489], [4.562, 0.267, 6.549], [6.863, 2.815, 7.615], [6.386, 7.638, 11.699], [0.916, 2.664, 12.138], [7.918, 2.578, 11.419], [6.439, 7.298, 10.108], [1.737, 2.535, 6.216], [1.404, 1.349, 7.292], [3.181, 6.99, 6.795], [0.692, 6.443, 10.004], [0.522, 5.616, 8.624], [4.098, 9.515, 7.416], [10.149, 10.023, 11.903], [3.505, 0.041, 12.533], [2.936, 9.624, 8.568], [5.341, 8.984, 8.305], [10.031, 4.957, 6.246], [1.113, 0.079, 11.471], [1.696, 6.51, 6.394], [1.476, 1.61, 11.042], [3.354, 8.359, 10.935], [2.2, 7.529, 15.586], [3.284, 7.019, 8.43], [5.412, 4.876, 8.301], [4.088, 1.506, 12.261], [0.668, 1.855, 9.694], [5.718, 6.44, 12.651], [1.871, 3.975, 6.984], [8.906, 9.64, 16.368], [6.883, 3.196, 6.02], [9.999, 5.082, 14.546], [2.35, 6.002, 15.129], [3.531, 8.483, 6.293], [1.104, 5.297, 14.295], [0.426, 2.668, 5.26], [4.004, 9.044, 12.273], [5.512, 3.273, 8.415], [0.095, 1.511, 8.247], [1.784, 5.84, 10.937], [7.888, 7.773, 12.239], [9.756, 6.545, 10.857], [9.335, 6.183, 13.512], [6.562, 4.777, 5.891], [3.075, 1.981, 10.991], [9.613, 0.458, 13.102], [8.43, 10.246, 9.242], [9.449, 0.382, 8.15], [4.343, 6.039, 6.215], [8.344, 2.953, 5.412], [6.716, 1.839, 10.732], [5.695, 2.89, 9.951], [5.606, 9.005, 11.946], [0.892, 5.282, 7.086], [4.426, 1.811, 6.173], [4.299, 2.592, 7.596], [5.72, 2.302, 5.325], [7.461, 1.575, 23.31], [0.435, 2.491, 19.636], [2.208, 0.432, 23.729], [2.219, 10.404, 18.281], [3.96, 1.582, 23.31], [5.754, 3.908, 20.074], [9.27, 10.365, 18.414], [2.205, 5.685, 23.737], [0.458, 2.835, 21.731], [9.208, 8.125, 23.679], [0.498, 6.361, 18.082], [0.537, 9.108, 18.061], [4.045, 2.569, 19.619], [5.713, 0.431, 23.733], [7.509, 1.198, 17.923], [5.257, 7.071, 15.51], [3.576, 5.729, 14.044], [7.461, 2.727, 19.576], [9.188, 1.439, 19.796], [0.455, 5.36, 21.923], [3.956, 6.835, 23.307], [3.945, 8.764, 15.769], [9.208, 9.493, 22.201], [4.006, 7.849, 19.671], [7.366, 7.659, 19.652], [3.784, 3.796, 18.092], [9.238, 5.327, 18.19], [7.739, 6.865, 17.52], [9.206, 5.683, 23.74], [0.457, 1.578, 23.31], [5.709, 9.496, 22.204], [4.045, 1.043, 18.004], [5.708, 5.687, 23.736], [2.218, 1.418, 19.704], [5.627, 6.716, 19.319], [2.116, 3.923, 20.098], [7.46, 0.11, 21.912], [5.707, 2.874, 23.684], [9.209, 2.87, 23.692], [2.207, 9.499, 22.201], [2.205, 8.126, 23.673], [0.457, 8.086, 21.72], [7.458, 6.832, 23.309], [0.457, 0.113, 21.914], [9.208, 4.242, 22.218], [7.467, 2.833, 21.731], [5.704, 8.128, 23.679], [3.764, 8.785, 17.922], [3.959, 8.087, 21.721], [9.517, 5.136, 16.054], [2.056, 4.993, 18.354], [2.441, 6.6, 19.569], [2.642, 10.289, 16.134], [5.817, 0.062, 18.372], [2.633, 5.044, 16.373], [7.463, 8.082, 21.723], [3.957, 5.36, 21.924], [0.657, 1.719, 15.096], [3.961, 0.113, 21.917], [5.708, 4.248, 22.215], [2.21, 2.873, 23.684], [5.583, 9.263, 20.053], [9.218, 4.019, 20.037], [5.793, 1.45, 19.822], [0.456, 6.834, 23.306], [9.123, 6.672, 19.752], [0.512, 7.784, 19.57], [9.207, 0.426, 23.73], [9.38, 9.192, 20.067], [7.46, 5.359, 21.923], [2.205, 4.246, 22.213], [3.96, 2.835, 21.728], [10.395, 2.089, 13.514], [2.745, 4.344, 12.216], [7.447, 8.547, 16.63], [5.758, 5.193, 17.283], [0.416, 1.09, 17.927], [6.03, 4.765, 14.64], [5.832, 9.525, 16.373], [7.428, 4.392, 12.688], [9.214, 2.51, 16.388], [7.739, 3.92, 17.911], [0.489, 9.6, 15.183], [2.225, 9.189, 20.034], [7.446, 9.222, 18.442], [2.944, 2.299, 15.768], [0.378, 3.79, 18.044], [9.426, 3.646, 13.972], [3.807, 8.452, 13.746]]}, "structure_after_r2SCAN": {"cell_angstrom": [10.5, 10.5, 29.0], "elements": "O O O O O Si Si O Si Si Si Si O O O O O O Si O O O Si O Si Si O Si Si O O O O O O Si O O O O Si O O O O Si Si Si O O O Si Si Si O O O O O O O Si O O O Si O O Si Si O O Hf Hf O Hf Hf O Hf O O O O O Hf O O O O Hf O O Hf Hf Hf Hf Hf O Hf O O Hf Hf O O O O O O O O Hf O O Hf O Hf O O O O O Hf O O Hf O O O O O Hf O O O O Hf O Hf O O O Hf O Ga Sr Ga Sr O O O Sr Sr O Sr O O Sr O O O", "tags": "11100010101011010011110001001100010111001110101101010011110111000111000021212112221112111112212111112221211122222222222121111112212221112112122211111111111111111", "positions_angstrom": [[7.134, 0.699, 9.413], [1.136, 7.914, 9.665], [10.319, 8.579, 12.555], [3.056, 2.138, 5.382], [9.836, 2.84, 7.675], [6.588, 8.017, 8.632], [9.476, 7.217, 12.287], [6.633, 6.939, 7.428], [2.703, 8.236, 9.437], [5.746, 5.693, 6.94], [5.584, 5.608, 13.98], [9.728, 3.36, 6.12], [9.122, 9.917, 10.617], [5.753, 0.871, 11.568], [7.892, 8.933, 8.477], [4.15, 2.372, 13.062], [4.562, 0.267, 6.549], [6.863, 2.815, 7.615], [6.421, 7.389, 11.693], [1.459, 2.569, 11.971], [7.948, 2.421, 11.248], [6.426, 7.3, 10.081], [1.737, 2.535, 6.216], [1.404, 1.349, 7.292], [3.181, 6.99, 6.795], [0.775, 6.343, 10.05], [0.522, 5.616, 8.624], [4.098, 9.515, 7.416], [10.166, 10.072, 11.83], [3.653, -0.158, 12.661], [2.936, 9.624, 8.568], [5.341, 8.984, 8.305], [10.031, 4.957, 6.246], [1.173, -0.061, 11.32], [1.696, 6.51, 6.394], [1.689, 1.421, 10.866], [3.397, 8.302, 10.91], [3.246, 6.706, 16.041], [3.284, 7.019, 8.43], [5.412, 4.876, 8.301], [4.25, 1.193, 12.028], [0.699, 1.831, 9.679], [5.907, 5.95, 12.333], [1.871, 3.975, 6.984], [9.444, 9.333, 16.103], [6.883, 3.196, 6.02], [10.401, 5.087, 14.435], [2.818, 5.5, 15.043], [3.531, 8.483, 6.293], [1.4, 5.698, 14.223], [0.426, 2.668, 5.26], [3.912, 8.765, 12.391], [5.512, 3.273, 8.415], [0.095, 1.511, 8.247], [1.887, 5.672, 10.913], [7.92, 7.604, 12.215], [9.852, 6.433, 10.924], [9.519, 6.196, 13.557], [6.562, 4.777, 5.891], [3.3, 1.469, 10.669], [9.801, 0.638, 12.966], [8.411, 10.258, 9.199], [9.449, 0.382, 8.15], [4.343, 6.039, 6.215], [8.344, 2.953, 5.412], [6.718, 1.721, 10.597], [5.65, 2.866, 9.962], [5.528, 8.563, 12.272], [0.892, 5.282, 7.086], [4.426, 1.811, 6.173], [4.299, 2.592, 7.596], [5.72, 2.302, 5.325], [7.984, 1.198, 23.052], [0.943, 2.147, 19.387], [2.731, 0.054, 23.472], [2.733, 10.108, 18.073], [4.483, 1.205, 23.052], [6.27, 3.56, 19.819], [9.781, 10.035, 18.158], [2.728, 5.308, 23.48], [0.981, 2.458, 21.473], [9.731, 7.748, 23.421], [0.974, 6.026, 17.842], [1.068, 8.784, 17.815], [4.564, 2.331, 19.313], [6.236, 0.054, 23.475], [7.988, 0.881, 17.666], [5.77, 6.817, 15.002], [3.974, 5.23, 13.897], [7.957, 2.345, 19.322], [9.696, 1.086, 19.538], [0.979, 4.983, 21.665], [4.479, 6.458, 23.049], [4.434, 8.336, 15.686], [9.732, 9.116, 21.943], [4.534, 7.491, 19.444], [7.885, 7.369, 19.382], [4.362, 3.667, 17.816], [9.746, 4.968, 18.036], [8.229, 6.597, 17.288], [9.729, 5.306, 23.482], [0.98, 1.201, 23.052], [6.232, 9.119, 21.947], [4.55, 0.846, 17.7], [6.231, 5.31, 23.479], [2.752, 1.104, 19.465], [6.152, 6.388, 19.064], [2.639, 3.604, 19.787], [7.984, -0.267, 21.654], [6.23, 2.496, 23.427], [9.732, 2.493, 23.435], [2.73, 9.122, 21.943], [2.728, 7.749, 23.415], [0.98, 7.709, 21.462], [7.982, 6.455, 23.052], [0.98, -0.264, 21.657], [9.731, 3.865, 21.96], [7.99, 2.456, 21.473], [6.227, 7.75, 23.421], [4.438, 8.643, 17.782], [4.482, 7.71, 21.463], [9.901, 4.853, 15.913], [2.546, 4.656, 18.028], [2.971, 6.282, 19.232], [3.124, 9.882, 15.965], [6.262, -0.277, 18.128], [2.644, 4.187, 15.95], [7.986, 7.705, 21.465], [4.48, 4.982, 21.666], [1.18, 1.432, 14.857], [4.484, -0.264, 21.659], [6.231, 3.87, 21.957], [2.733, 2.495, 23.427], [6.135, 8.905, 19.824], [9.721, 3.652, 19.816], [6.261, 1.101, 19.569], [0.979, 6.457, 23.049], [9.619, 6.339, 19.538], [1.034, 7.446, 19.306], [9.73, 0.049, 23.473], [9.876, 8.838, 19.794], [7.983, 4.982, 21.666], [2.728, 3.868, 21.956], [4.483, 2.458, 21.47], [10.943, 2.056, 13.362], [3.483, 4.254, 11.591], [7.982, 8.262, 16.373], [6.363, 4.908, 17.029], [0.934, 0.771, 17.688], [6.513, 4.387, 14.387], [6.337, 9.153, 16.09], [7.999, 4.274, 12.453], [9.726, 2.23, 16.163], [8.233, 3.583, 17.697], [1.027, 9.402, 14.899], [2.744, 8.842, 19.787], [7.944, 8.944, 18.176], [3.512, 1.883, 15.417], [0.823, 3.462, 17.84], [10.039, 3.656, 13.704], [3.444, 8.119, 13.767]]}, "run_times": ["melt and quench of 2 cells with the learned potential PET-MAD, 64 runs (161 atoms): 2,079 to 7,228 s each on 4 vCPUs (AMD EPYC, Intel Xeon).", "r²SCAN relaxation, 128 runs (161 atoms): 100 to 903 s each on 16 vCPUs (AMD EPYC, Intel Xeon).", "HSE06 single point, 4 runs (161 atoms): 386 to 603 s each on 16 vCPUs (AMD EPYC)."]}